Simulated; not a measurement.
{"formula": "CeS", "space_group": "Fm-3m", "property": "a calculation that gave no result", "of": "relaxed structure and ground state", "method": {"name": "PBE0", "program": "dft", "in_general": "The crystal is relaxed with density functional theory in a plane-wave PAW code, using PBE0, a hybrid functional with a quarter of exact exchange, with spin. DFT starts from a learned potential's guess (PET-MAD or PET-OMat) where that lies near the starting structure, and from the starting structure too where the guess goes far. A few collinear magnetic orders are tried wherever a moment survives, and the relaxation keeps the starting symmetry unless such an order lowers it. All this is at 0 K, for perfectly ordered crystals, without zero-point energy, spin–orbit coupling, a Hubbard U or long-range dispersion forces. Here r²SCAN relaxes each crystal first and searches its magnetic orders. PBE0 then relaxes it again on a coarser k-mesh, and its energy is corrected to the usual mesh by the change that r²SCAN shows between the two. In HSE06, where we tested it, that leaves an error of about 2 meV per atom in an insulator, and up to 20 in a metal. Where both functionals give a crystal no moments and a gap of over 0.15 eV, and r²SCAN shows that the coarser mesh displaces its structure, that is corrected in the same way."}, "notes": ["Its times may leave out other runs that it had begun."], "structure": {"relaxed_in": null, "starting_structure": "a measured one from the Crystallography Open Database", "before_relaxation": {"space_group": "Fm-3m", "cell": {"a": 5.778}, "sites": [["Ce", "4a", 0, 0, 0], ["S", "4b", 0.5, 0.5, 0.5]]}}, "notes_on_the_results": {"notes": ["The electrons did not reach self-consistency."]}, "run_times": {"this_calculation": ["r²SCAN single point, 7 runs: from 2 s (2 atoms, 10×10×10 k-mesh, light settings) to 22 s (8 atoms, 432 k-points, spin-polarised, light settings) on 4 vCPUs, summing to 63 s.", "r²SCAN single point (8 atoms, 1,024 k-points, spin-polarised): 57 s on 16 vCPUs (Intel Xeon).", "r²SCAN relaxation, 2 runs (2 atoms, spin-polarised): 22 s (2,000 k-points, 6 steps) and 28 s (16×16×16 k-mesh, 4 steps) on 4 vCPUs (AMD EPYC).", "r²SCAN relaxation (4 atoms, 2,048 k-points, spin-polarised, 4 steps): 56 s on 16 vCPUs (AMD EPYC).", "r²SCAN+U single point, 14 runs: from 3 s (2 atoms, 6×6×6 k-mesh, spin-polarised) to 34 s (4 atoms, 2,048 k-points, spin-polarised) on 4 vCPUs, summing to 2.6 min.", "r²SCAN+U single point (8 atoms, 1,024 k-points, spin-polarised): 53 s on 16 vCPUs (Intel Xeon).", "r²SCAN+U search for the lowest filling of the orbitals, 2 runs (spin-polarised, light settings): 8 s (8 atoms, 16 k-points) and 11 s (2 atoms, 4×4×4 k-mesh) on 4 vCPUs.", "PBE0 single point, 3 runs (spin-polarised): from 2.4 min (2 atoms, 1,024 k-points) to 6.7 min (8 atoms, 256 k-points) on 16 vCPUs, summing to 11 min.", "PBEsol+U single point, 4 runs (spin-polarised): from 2 s (2 atoms, 4×4×4 k-mesh) to 18 s (8 atoms, 16 k-points) on 4 vCPUs, summing to 28 s.", "PBEsol+U search for the lowest filling of the orbitals, 2 runs (spin-polarised, light settings): 3 s (2 atoms, 4×4×4 k-mesh) and 16 s (8 atoms, 16 k-points) on 4 vCPUs (AMD EPYC).", "PBE0 single point, with its SCF unconverged, 2 runs (8 atoms, 256 k-points, spin-polarised): 9.0 to 12 min each on 16 vCPUs (AMD EPYC).", "PBE0 relaxation, with its SCF unconverged, 2 runs (2 atoms, 1,024 k-points, spin-polarised): 55 to 64 s each on 16 vCPUs (Intel Xeon).", "Together these used 10 vCPU-hours."]}}